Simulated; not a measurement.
{"formula": "KGaH3BP2O10", "space_group": "C2/c", "property": "effective masses", "method": {"name": "r²SCAN without spin–orbit coupling or phonons, as the bare bands' conductivity masses, averaged over each edge's carriers at 300 K", "program": "The DFT code and BoltzTraP2 26.3.1", "known_error": "We have no test on bands as narrow as its holes', whose masses depend strongly on the functional, and whose real carriers often hop as small polarons, while in our tests the electrons' masses of 12 semiconductors were 8% off HSE06's."}, "notes": ["A carrier's mass is the harmonic mean over directions.", "The distance to the next band is the least at one k-point, among the states within 0.1 eV of the edge.", "The remaining notes are on the crystal's structure and ground state.", "The gap in r²SCAN is typically 20 to 30% too narrow, by our tests."], "values": {"electron_mass_mₑ": 0.54, "electron_masses_by_direction_mₑ": {"at 4° from c": 0.46, "along b": 0.51, "at 4° from the normal to the bc plane": 0.71}, "electron_density_of_states_mass_mₑ": 0.54, "effective_density_of_conduction_states_at_300_K_per_cm3": 9.9e+18, "conduction_bottom_at": "Γ", "distance_to_the_next_conduction_band_eV": 1.92, "hole_mass_mₑ": 6.2, "hole_masses_by_direction_mₑ": {"along b": 4.1, "at 2° from the normal to the ab plane": 5.3, "at 2° from a": 20}, "hole_density_of_states_mass_mₑ": 9.8, "effective_density_of_valence_states_at_300_K_per_cm3": 7.7e+20, "valence_top_at": "Γ", "distance_to_the_next_valence_band_eV": 0.0}, "structure": {"cell": {"a": 10.845, "b": 8.169, "c": 9.292, "beta": 116.41}, "sites": [["K", "4e", 0, 0.1313, 0.25], ["Ga", "4c", 0.25, 0.25, 0], ["H", "4d", 0.25, 0.25, 0.5], ["H", "8f", -0.0055, 0.3064, 0.9235], ["B", "4e", 0, 0.5432, 0.25], ["P", "8f", 0.2356, 0.0659, 0.6862], ["O", "8f", 0.063, 0.3559, 0.8966], ["O", "8f", 0.1044, 0.4357, 0.2424], ["O", "8f", 0.1778, 0.0987, 0.1053], ["O", "8f", 0.1812, 0.2085, 0.5651], ["O", "8f", 0.1938, 0.0948, 0.82]], "relaxed_in": "r²SCAN", "starting_structure": "a measured one from the Crystallography Open Database"}, "ground_state": {"method": "r²SCAN", "program": "dft", "energy_above_hull_meV_per_atom": 0, "magnetic_order": "none"}, "run_times": {"this_property": ["r²SCAN single point with band energies, 5 runs (36 atoms, 32 k-points): from 11 s (bands at 46 k-points) to 49 s (bands at 320 k-points) on 16 vCPUs (AMD EPYC), summing to 2.7 min.", "BoltzTraP2, band interpolation and Boltzmann transport (36 atoms, 8 bands, 532 irreducible k-points): 4 s on 4 vCPUs (AMD EPYC).", "Together these used 43 vCPU-minutes."]}}